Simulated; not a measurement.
{"formula": "Mg2Ir3PtSi4", "space_group": "P-4m2", "property": "Mössbauer parameters", "of": {"nucleus": "193Ir"}, "method": {"name": "r²SCAN", "program": "dft", "known_error": "These runs use's own PAW data, which differ from the ground state's."}, "notes": ["Spin–orbit coupling is left out, which can move the gradients at and beside Pt and Ir. In our tests it moved some heavy elements' by next to nothing, and Bi's in Bi₂Se₃ by over half."], "structure": {"cell": {"a": 3.907, "c": 10.349}, "sites": [["Mg", "2g", 0, 0.5, 0.2537], ["Pt", "1a", 0, 0, 0], ["Ir", "1b", 0.5, 0.5, 0], ["Ir", "2g", 0, 0.5, 0.6367], ["Si", "1c", 0.5, 0.5, 0.5], ["Si", "1d", 0, 0, 0.5], ["Si", "2g", 0, 0.5, 0.8637]], "relaxed_in": "r²SCAN", "starting_structure": "a guess, made by putting other elements into a known structure and scaling its cell"}, "values": {"sites": {"Ir1": {"isomer_shift_mm_per_s": -0.05, "quadrupole_splitting_mm_per_s": 2.38, "Vzz_1e21_V_per_m2": 15.4, "asymmetry": 0, "Vzz_axis": "along c"}, "Ir2": {"isomer_shift_mm_per_s": 1.48, "quadrupole_splitting_mm_per_s": -3.27, "Vzz_1e21_V_per_m2": -21.2, "asymmetry": 0.13, "Vzz_axis": "along c (towards a neighbouring Si)"}}, "mean_isomer_shift_mm_per_s": 0.97}, "ground_state": {"method": "r²SCAN", "program": "dft", "energy_above_hull_meV_per_atom": 67, "magnetic_order": "none"}, "notes_on_the_results": {"notes": ["The parameters are for atoms at rest. Velocities are for the γ ray of 73 keV. The splitting has the sign of eQVzz, for the ground level's tabulated quadrupole moment Q of +751 mb (Stone, IAEA, INDC(NDS)-0833, 2021). A site's number counts its element's sites in the structure's order.", "By Löwdin's projections in the DFT code, Ir1's d orbitals hold 8.21 electrons, and dxy + dx²−y² − (dxz + dyz)/2 − dz² is −0.19, with z along the axis of Vzz; Ir2's d orbitals hold 8.28 electrons, and dxy + dx²−y² − (dxz + dyz)/2 − dz² is +0.09, with z along the axis of Vzz. These counts move charge from anions to cations, so they compare only between sites with like neighbours, and to about 0.03 electron. A positive imbalance makes Vzz more positive, but uneven p orbitals, which aren't counted, often outweigh it.", "The isomer shift is against Ir metal, from the density at the nucleus by a straight line that is fitted to the measured shifts of 7 sites. So few sites make the known error itself unsure, and five of them are complex ions, which we calculated in salts of our own choice."]}, "run_times": {"this_property": ["r²SCAN single point with electric field gradients (10 atoms, 2,560 k-points): 80 s on 4 vCPUs (Intel Xeon).", "r²SCAN single point with electric field gradients on a coarser k-mesh as a check (10 atoms, 1,152 k-points): 90 s on 4 vCPUs (Intel Xeon).", "r²SCAN single point (10 atoms, 588 k-points): 28 s on 4 vCPUs (AMD EPYC).", "Together these used 13 vCPU-minutes."]}}